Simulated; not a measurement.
{"material": "amorphous SiO₂/largely crystalline HfO₂ with an oxide layer of 75% Sm and 25% P", "family": "dipole layers between amorphous silica and largely crystalline hafnia", "design": {"dopant": "Sm", "codopant": "P", "share": 25}, "added_cations_1e14_per_cm2": {"P": 1.81, "Sm": 5.44}, "method": "Learned potentials made this structure. NEP89 quenched the two films, and PET-MAD relaxed them, and then, with every mass set to 25 u, melted the middle of the stack at 5000 K, held it at 3200 K for 4.5 ps, cooled it to 1400 K in 9 ps and then to 100 K, and relaxed it. r²SCAN in our DFT code at 500 eV (PAW, Γ point, dipole correction) then relaxed it for up to 12 steps, towards 0.12 eV/Å. Atoms tagged 0 stayed where the potentials put them, and those tagged 2 moved as one body. The undoped stacks' and crystalline oxides' values were calculated beforehand in our DFT code, with the same PAW files. A threshold shift is the vacuum step of a blank, which is the same stack with a layer of HfO₂, less this stack's. The learned potential is poor for open 4f shells, so it melted Y in place of Sm, and only the DFT relaxation tells the two apart. There Sm is trivalent, with its 4f electrons held in the core, so their levels are left out of the gap. In trials with P alone, no chain of bonds joined the silica to the hafnia in 3 of 16 cells. The shift of such a cell is that of two separate faces with the oxide between them, and not of a bonded gate stack.", "check_against_measurements": "This method missed its check: for six elements, differences between mean shifts were 0.32 V off, where 0.25 was allowed and predicting no change gives 0.44. That supports a large change's direction, and not its size. The other quantities are unchecked. No measured shift was compared for P. No measured shift was compared for Sm.", "limits": "There is no silicon channel, gate metal or fixed charge, and the layer was put at the interface by hand. The potentials have no explicit long-range electrostatics. PET-MAD's energies favour large dipoles more than r²SCAN's do, so it probably exaggerates differences between layers. The slab's free faces can set its gap. The melt's height is fixed by an assumed volume for each oxide, which the added thickness mostly repeats.", "note": "This is one small glass. Its step scatters from glass to glass by 0.6 to 1.2 V, depending on the layer, so only the mean of many is a prediction. A state's shares are as our DFT code divides it among the atoms, and another division would give other shares.", "caution": "Some of these results are doubtful; see the notes after them.", "zero_of_the_shifts": "The blank only adds HfO₂ to HfO₂, which should shift nothing, yet its vacuum step lies 0.26 ± 0.05 V from that of the stack with no layer, for an unknown cause. So the zero of these shifts is unsure by about that much, and those from the blank were mostly more negative than the measured ones.", "threshold_shift_of_all_cells_V": {"mean": -0.531, "standard_error": 0.08, "cells": 126, "mean_from_the_stack_with_no_layer": -0.278}, "r2SCAN": {"vacuum_step_hafnia_less_silica_eV": -1.949, "slab_gap_eV": 3.495, "highest_filled_state_shares": {"O": 0.94, "Si": 0.04, "Hf": 0.0, "Sm": 0.01, "P": 0.0}, "lowest_empty_state_shares": {"O": 0.39, "Si": 0.0, "Hf": 0.61, "Sm": 0.0, "P": 0.0}, "threshold_shift_V": 0.974, "largest_force_left_eV_per_angstrom": 0.759, "dopants": {"P": {"effective_coordination_number": 3.89, "oxygen_bond_angstrom": 1.535, "share_of_its_oxygens_on_Si": 0.25, "share_of_its_oxygens_on_Hf": 0.25}, "Sm": {"effective_coordination_number": 5.37, "oxygen_bond_angstrom": 2.313, "share_of_its_oxygens_on_Si": 0.57, "share_of_its_oxygens_on_Hf": 0.37}}, "Si_O_Si_bridges": 40, "oxygens_on_one_Si": 16, "O_O_bonds": 0}, "structure_from_the_learned_potentials": {"cell_angstrom": [10.5, 10.5, 30.0], "elements": "O O O O O O Si O Si Si Si O O O O O Si Si Si O O O O O O Si Si Si O O O Si O O O O Si O O O O Si O O O O Si Si O O Si Si O O Si O O O O O Si Si Si Si O O O Si O O O Si O O Hf O O Hf O Hf O O O Hf O Hf O O O O Hf O Hf Hf Hf Hf O O O O O O Hf O O O Hf O Hf O O O O Hf O O Hf Hf O O O Hf O O Hf O Hf O O O Hf Hf O O O Hf Hf O O O O Hf O O O O Sm O O O O O P O P Sm O O Sm O O Sm O Sm O Sm", "tags": "1011100110110100010100100110001000010111100100001000111100111110010101012111221222212211122121112112112221111211222212122112211221112212211122211111111111111111111111", "positions_angstrom": [[8.012, 2.485, 10.221], [5.072, 6.774, 6.722], [4.993, 6.523, 10.333], [6.024, 5.338, 12.983], [7.801, 2.787, 13.176], [7.881, 7.636, 6.384], [1.552, 8.604, 6.727], [7.599, 6.179, 10.533], [4.545, 5.002, 9.794], [4.148, 9.952, 6.559], [7.381, 9.816, 11.509], [1.226, 6.839, 9.808], [2.979, 3.093, 6.629], [5.288, 2.679, 12.15], [3.766, 5.393, 8.451], [9.77, 1.144, 8.816], [4.413, 2.364, 6.86], [3.772, 9.439, 15.335], [8.202, 1.289, 9.22], [2.827, 2.368, 12.764], [1.189, 4.68, 8.211], [5.832, 3.13, 6.552], [10.435, 10.094, 14.732], [2.469, 7.542, 7.591], [9.342, 5.638, 5.663], [0.746, 8.108, 10.7], [2.621, 3.485, 14.041], [9.357, 4.074, 6.11], [6.7, 7.83, 8.576], [0.802, 9.751, 7.59], [9.693, 7.737, 11.057], [0.252, 5.694, 9.072], [4.373, 0.968, 6.012], [9.897, 6.681, 8.071], [2.63, 5.498, 6.128], [5.87, 4.181, 9.626], [3.447, 0.871, 9.013], [6.346, 0.243, 12.254], [0.795, 9.649, 10.119], [4.048, 4.176, 14.354], [8.403, 9.174, 15.646], [7.42, 2.819, 6.832], [1.883, 1.278, 8.83], [3.643, 6.609, 13.377], [0.444, 3.66, 6.022], [4.423, 2.023, 8.449], [1.805, 4.212, 6.754], [0.62, 0.262, 8.83], [6.628, 8.432, 11.166], [3.784, 10.035, 8.152], [9.432, 7.019, 6.531], [6.34, 7.835, 6.998], [5.13, 10.14, 14.925], [9.868, 5.126, 10.283], [6.423, 7.255, 10.1], [3.524, 4.024, 10.715], [8.34, 2.939, 5.424], [7.462, 1.465, 7.765], [2.934, 9.056, 13.924], [3.653, 1.147, 10.634], [3.87, 2.586, 11.428], [9.083, 6.244, 11.222], [2.35, 7.576, 13.473], [3.541, 6.37, 7.177], [8.438, 3.956, 7.508], [7.906, 10.386, 10.075], [2.795, 9.296, 5.854], [4.803, 5.579, 13.906], [5.598, 9.187, 6.434], [8.538, 9.529, 12.745], [0.24, 7.899, 5.988], [8.845, 9.899, 14.272], [7.772, 3.189, 22.558], [1.044, 1.275, 20.325], [2.285, 2.975, 20.495], [8.834, 6.664, 18.889], [7.771, 10.19, 22.558], [3.933, 1.436, 23.055], [3.955, 8.795, 20.655], [1.268, 6.685, 24.15], [7.815, 1.438, 24.515], [10.3, 6.687, 22.756], [10.299, 3.186, 22.758], [7.625, 3.458, 20.488], [2.562, 4.935, 24.526], [1.268, 3.185, 24.151], [6.578, 8.372, 20.198], [0.738, 1.124, 17.472], [8.653, 3.394, 18.741], [7.815, 4.937, 24.513], [6.522, 3.184, 24.145], [1.176, 8.892, 20.504], [9.185, 4.936, 23.042], [10.059, 1.768, 19.009], [4.708, 4.328, 19.096], [7.83, 9.978, 20.36], [0.122, 1.435, 24.571], [3.632, 4.584, 20.736], [8.992, 8.34, 20.938], [5.376, 1.434, 24.576], [3.32, 0.03, 18.524], [3.603, 1.506, 20.981], [1.268, 10.184, 24.151], [0.121, 4.936, 24.572], [2.522, 6.688, 22.569], [8.564, 1.191, 17.379], [10.422, 8.101, 19.36], [8.914, 4.969, 20.922], [2.957, 1.49, 17.167], [10.298, 10.185, 22.759], [1.451, 4.453, 13.648], [3.225, 3.008, 18.616], [5.046, 10.185, 22.763], [6.522, 6.684, 24.144], [2.563, 1.438, 24.527], [5.375, 8.434, 24.576], [6.658, 1.691, 17.816], [9.185, 1.436, 23.043], [6.481, 0.05, 18.877], [2.52, 3.19, 22.568], [7.773, 6.689, 22.558], [7.591, 6.683, 20.471], [0.46, 8.576, 17.423], [2.563, 8.437, 24.524], [3.935, 8.435, 23.053], [9.368, 9.959, 18.976], [9.836, 10.126, 16.81], [5.375, 4.935, 24.576], [7.814, 8.436, 24.512], [5.232, 6.188, 15.441], [2.59, 10.23, 20.458], [10.066, 5.071, 18.492], [0.121, 8.434, 24.573], [5.046, 3.185, 22.763], [0.149, 5.391, 16.664], [6.522, 10.184, 24.145], [9.186, 8.435, 23.042], [0.628, 3.546, 19.338], [8.579, 1.498, 20.66], [5.012, 1.718, 16.759], [5.047, 6.684, 22.761], [3.933, 4.935, 23.054], [2.52, 10.191, 22.568], [1.003, 6.411, 18.947], [9.043, 5.668, 12.7], [1.344, 7.053, 14.648], [1.871, 6.943, 16.86], [2.651, 0.064, 15.769], [9.35, 3.283, 15.058], [8.258, 0.971, 14.588], [6.024, 7.2, 17.628], [3.68, 8.329, 16.518], [5.352, 6.019, 16.962], [6.341, 5.117, 20.233], [9.002, 2.293, 13.968], [7.045, 3.97, 11.387], [1.603, 8.002, 12.095], [10.231, 1.794, 13.229], [1.611, 0.683, 13.878], [6.007, 4.682, 17.368], [3.925, 5.829, 17.681], [5.948, 1.41, 13.832], [2.285, 2.454, 15.261], [10.244, 5.284, 14.456], [6.018, 2.736, 19.402], [4.935, 8.88, 18.694]]}, "structure_after_r2SCAN": {"cell_angstrom": [10.5, 10.5, 30.0], "elements": "O O O O O O Si O Si Si Si O O O O O Si Si Si O O O O O O Si Si Si O O O Si O O O O Si O O O O Si O O O O Si Si O O Si Si O O Si O O O O O Si Si Si Si O O O Si O O O Si O O Hf O O Hf O Hf O O O Hf O Hf O O O O Hf O Hf Hf Hf Hf O O O O O O Hf O O O Hf O Hf O O O O Hf O O Hf Hf O O O Hf O O Hf O Hf O O O Hf Hf O O O Hf Hf O O O O Hf O O O O Sm O O O O O P O P Sm O O Sm O O Sm O Sm O Sm", "tags": "1011100110110100010100100110001000010111100100001000111100111110010101012111221222212211122121112112112221111211222212122112211221112212211122211111111111111111111111", "positions_angstrom": [[8.093, 2.466, 10.234], [5.072, 6.774, 6.722], [4.992, 6.499, 10.318], [6.098, 5.434, 12.914], [7.855, 2.863, 13.193], [7.881, 7.636, 6.384], [1.552, 8.604, 6.727], [7.609, 6.303, 10.452], [4.584, 4.988, 9.75], [4.148, 9.952, 6.559], [7.275, 9.854, 11.457], [1.242, 6.846, 9.814], [2.979, 3.093, 6.629], [5.368, 2.708, 12.062], [3.766, 5.393, 8.451], [9.77, 1.144, 8.816], [4.413, 2.364, 6.86], [3.795, 9.732, 15.143], [8.202, 1.289, 9.22], [2.935, 2.389, 12.734], [1.189, 4.68, 8.211], [5.832, 3.13, 6.552], [10.516, 10.091, 14.426], [2.469, 7.542, 7.591], [9.342, 5.638, 5.663], [0.762, 8.152, 10.635], [2.569, 3.693, 13.776], [9.357, 4.074, 6.11], [6.7, 7.83, 8.576], [0.802, 9.751, 7.59], [9.723, 7.797, 10.982], [0.252, 5.694, 9.072], [4.373, 0.968, 6.012], [9.897, 6.681, 8.071], [2.63, 5.498, 6.128], [5.908, 4.19, 9.508], [3.447, 0.871, 9.013], [6.353, 0.274, 12.349], [0.809, 9.719, 10.13], [3.995, 4.39, 14.128], [8.439, 9.208, 15.406], [7.42, 2.819, 6.832], [1.883, 1.278, 8.83], [3.7, 6.692, 12.922], [0.444, 3.66, 6.022], [4.423, 2.023, 8.449], [1.805, 4.212, 6.754], [0.62, 0.262, 8.83], [6.448, 8.505, 11.135], [3.784, 10.035, 8.152], [9.432, 7.019, 6.531], [6.34, 7.835, 6.998], [5.32, 10.151, 15.086], [9.842, 5.162, 10.274], [6.373, 7.303, 10.085], [3.568, 4.002, 10.655], [8.34, 2.939, 5.424], [7.462, 1.465, 7.765], [3.134, 9.098, 13.746], [3.64, 1.121, 10.649], [3.948, 2.596, 11.378], [9.067, 6.339, 11.151], [2.477, 7.655, 13.28], [3.541, 6.37, 7.177], [8.438, 3.956, 7.508], [7.781, 10.396, 10.009], [2.795, 9.296, 5.854], [4.795, 5.745, 13.678], [5.598, 9.187, 6.434], [8.549, 9.499, 12.523], [0.24, 7.899, 5.988], [8.918, 9.857, 14.024], [7.49, 3.704, 22.145], [0.79, 1.718, 19.905], [1.992, 3.424, 20.092], [8.533, 7.194, 18.505], [7.489, 10.705, 22.146], [3.651, 1.95, 22.642], [3.714, 9.292, 20.279], [0.986, 7.199, 23.737], [7.533, 1.952, 24.102], [10.018, 7.201, 22.344], [10.017, 3.701, 22.346], [7.348, 3.956, 20.117], [2.28, 5.45, 24.114], [0.986, 3.699, 23.738], [6.343, 8.931, 19.85], [0.571, 1.501, 17.083], [8.298, 3.818, 18.308], [7.533, 5.452, 24.1], [6.24, 3.699, 23.732], [0.938, 9.346, 20.196], [8.903, 5.45, 22.63], [9.823, 2.218, 18.589], [4.439, 4.742, 18.777], [7.611, 10.512, 19.975], [-0.16, 1.95, 24.158], [3.329, 5.056, 20.35], [8.722, 8.838, 20.559], [5.094, 1.949, 24.163], [3.042, 0.487, 18.103], [3.33, 1.987, 20.574], [0.986, 10.699, 23.738], [-0.161, 5.451, 24.16], [2.24, 7.203, 22.156], [8.354, 1.62, 17.002], [10.181, 8.561, 19.062], [8.655, 5.476, 20.48], [2.692, 1.954, 16.705], [10.016, 10.7, 22.347], [1.527, 4.612, 13.024], [2.961, 3.434, 18.215], [4.764, 10.7, 22.35], [6.24, 7.199, 23.731], [2.28, 1.953, 24.115], [5.093, 8.949, 24.163], [6.512, 2.326, 17.484], [8.903, 1.95, 22.63], [6.324, 0.653, 18.531], [2.238, 3.704, 22.155], [7.491, 7.204, 22.145], [7.278, 7.213, 20.049], [0.306, 9.035, 17.181], [2.281, 8.952, 24.112], [3.652, 8.95, 22.641], [9.16, 10.448, 18.61], [9.651, 10.519, 16.496], [5.093, 5.45, 24.163], [7.532, 8.951, 24.1], [5.053, 6.562, 15.153], [2.342, 10.691, 20.024], [9.71, 5.539, 18.238], [-0.161, 8.949, 24.16], [4.764, 3.7, 22.35], [-0.119, 5.73, 16.442], [6.24, 10.699, 23.732], [8.904, 8.95, 22.63], [0.308, 3.98, 18.993], [8.388, 2.019, 20.297], [4.95, 2.186, 16.346], [4.764, 7.199, 22.349], [3.651, 5.449, 22.642], [2.238, 10.706, 22.156], [0.664, 6.791, 18.762], [8.945, 5.762, 12.615], [1.504, 7.089, 14.435], [1.695, 7.275, 16.714], [2.852, 0.628, 15.079], [9.701, 3.153, 14.815], [8.445, 0.958, 14.421], [5.884, 7.509, 17.367], [3.392, 8.784, 16.391], [5.226, 6.352, 16.661], [6.063, 5.604, 19.878], [9.128, 2.269, 13.742], [7.152, 4.065, 11.326], [1.621, 8.293, 12.027], [10.186, 1.767, 12.783], [1.601, 0.434, 13.058], [5.848, 4.989, 17.027], [3.785, 6.179, 17.355], [5.943, 1.576, 13.944], [2.034, 3.051, 15.156], [10.355, 5.285, 14.225], [5.726, 3.18, 19.146], [4.778, 9.428, 18.244]]}, "notes_on_the_results": {"known_limit": "Where our DFT code holds a lanthanide's 4f shell in the core, it uses pslibrary's PAW files with an added f projector. That projector was set by agreement with VASP, so a repeat in VASP isn't wholly independent. "}, "run_times": ["melt and quench of 2 cells with the learned potential PET-MAD, 64 runs (166 atoms): 2,978 to 6,451 s each on 4 vCPUs (AMD EPYC, Intel Xeon).", "r²SCAN relaxation in our DFT code, 128 runs (166 atoms): 169 to 1,270 s each on 16 vCPUs (AMD EPYC, Intel Xeon).", "HSE06 single point in our DFT code, 3 runs (166 atoms): 434 to 578 s each on 16 vCPUs (AMD EPYC)."]}